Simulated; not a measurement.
{"formula": "IrSbAs", "space_group": "P2_1/c", "property": "Mössbauer parameters", "of": {"nucleus": "121Sb"}, "method": {"name": "r²SCAN", "program": "dft", "known_error": "In our tests its isomer shifts missed 16 measured ones by 0.5 mm/s on average, and its quadrupole couplings missed 83 measured ones of various elements, three of them Sb's, by 10% in the median."}, "notes": ["The parameters are for atoms at rest. Velocities are for the γ ray of 37.13 keV. The coupling is eQVzz, for the ground level's tabulated quadrupole moment Q of −543 mb (Stone, IAEA, INDC(NDS)-0833, 2021).", "The isomer shift is against InSb, from the density at the nucleus by a straight line that is fitted to the measured shifts of 16 sites. In our tests that line put InSb itself at +0.47 mm/s, and not at zero. How well it ranks similar crystals hasn't been tested.", "Spin–orbit coupling is left out, which can move the gradients at and beside Ir and Sb. In our tests it moved some heavy elements' by next to nothing, and Bi's in Bi₂Se₃ by over half.", "Where the asymmetry is near 1, the signs and Vzz's axis say little."], "caution": "The crystal's structure or ground state is in some doubt; see the notes after the results.", "values": {"sites": {"Sb": {"isomer_shift_mm_per_s": 0.33, "quadrupole_coupling_mm_per_s": -5.53, "Vzz_1e21_V_per_m2": 12.6, "asymmetry": 0.85, "Vzz_axis": "towards a neighbouring As"}}}, "structure": {"cell": {"a": 6.383, "b": 6.344, "c": 6.442, "beta": 113.64}, "sites": [["Ir", "4e", 0.2153, 0.008, 0.204], ["Sb", "4e", 0.3459, 0.6276, 0.1301], ["As", "4e", 0.1524, 0.136, 0.8226]], "relaxed_in": "r²SCAN", "starting_structure": "a calculated one from the Alexandria database"}, "ground_state": {"method": "r²SCAN", "program": "dft", "energy_above_hull_meV_per_atom": 0, "magnetic_order": "none"}, "notes_on_the_results": {"notes": ["By Löwdin's projections, Sb's valence shell holds 1.66 s and 3.20 p electrons, of which the p orbital along the axis of Vzz holds 0.95 electrons, and the two across it 1.12 each on average. These counts move charge from anions to cations, so they compare only between sites with like neighbours, and to about 0.03 electron. In our tests an imbalance of under 0.2 electron followed the gradient poorly. In a few test crystals an s electron was worth about −19 mm/s of shift, and a p electron +1.", "The remaining notes are on the crystal's structure and ground state.", "Without spin–orbit coupling, a narrow gap in r²SCAN of a compound of Sb, Te, Hg or Tl can be too wide as well as too narrow."]}, "run_times": {"this_property": ["r²SCAN single point with electric field gradients (12 atoms, 180 k-points): 23 s on 4 vCPUs (AMD EPYC).", "r²SCAN single point (12 atoms, 180 k-points): 41 s on 4 vCPUs (AMD EPYC).", "Together these used 4.3 vCPU-minutes."]}}